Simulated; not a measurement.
{"fragment": "CH3N", "formula": "CH3N", "face": "tetragonal MoSi₂(112)", "about": "Part of a network of reactions for the thermal atomic layer deposition of MoSi2 on itself. The slab was cut from the crystal at rev-vdW-DF2's lattice (a = 3.215, c = 7.867 Å), and is 8.3 Å thick, with its lowest 57% of atoms held and Si outermost. In rev-vdW-DF2 it had the lowest surface energy of 19 endings of 9 low-index faces that aren't polar, each in its smallest cell, at chemical potentials midway between those of the film's equilibria with its two neighbouring solids. In rev-vdW-DF2's tests of this slab with Cl, CO and an adatom, a finer k-mesh than the energies' moved an energy of adsorption by up to 0.02 eV (1.8%), a wider cell (where the site was the same) by 0.03 eV (2.3%), and more held layers by 0.09 eV (7.4%), where the percentages are of those energies' mean size. Its outer atoms shift off their symmetric places, in patterns that lie within 0.02 eV a cell of one another. The film is taken to be this form of the crystal, though it may grow in another, or be amorphous.", "method": "Plane-wave PAW DFT. rev-vdW-DF2 made the structures and vibrations, from starts that learned potentials proposed, and r²SCAN+rVV10, optB88-vdW and RPBE are single points on those structures. optB88-vdW is close kin to rev-vdW-DF2, so their agreement shows little, and RPBE has no dispersion, so it binds large fragments too weakly. A star marks what is adsorbed. Each fragment is alone in its cell on a clean face, where a film that grows is crowded and rough. Energies are electronic, with no zero-point energy unless they say so. The slab is Mo24Si60, with its lowest 48 atoms held, in a cell of 1.24 nm² by 25 Å, with a dipole correction. Its k-mesh is 2×2 shifted for structures and 3×3 for energies, which are extrapolated from a Gaussian smearing of 0.2 eV. Each energy had a search for lower electronic states. rev-vdW-DF2's also tested for a magnet, and the other methods have spin only where it found one. Free molecules and solids were relaxed in rev-vdW-DF2 too, in cells and meshes of their own, and each method has one cutoff for them and the slab. Atoms count as bonded within 1.22 times the sum of their covalent radii plus 0.1 Å, and hollows of different stacking aren't told apart. Wavenumbers are with the slab held still, so by the reduced mass the stretch of a bond to one of its atoms is too low, by up to about half where that atom is much the lighter.", "search": "The learned potential PET-MAD relaxed 40 starts, which were made by docking it at random sites. It then tried 16 changes to the lowest. Another learned potential relaxed 96 more starts. DFT relaxed 2 of the proposed structures.", "known_errors": ["Against 9 binding energies of H, O and small molecules on Ru, Rh and Ir, derived from measurements, the mean absolute error was 0.33 eV (29% of the mean size) in rev-vdW-DF2, 0.49 (43%) in r²SCAN+rVV10, 0.33 (29%) in optB88-vdW and 0.29 (25%) in RPBE. In rev-vdW-DF2, all of them were too strong. RPBE's error is mostly that of NH₃ and two alkanes, which it binds too weakly or not at all. In rev-vdW-DF2, 7 differences between them of over 0.2 eV (0.61 on average) were 25% off, and 100% had the right sign. So rev-vdW-DF2 missed our pass mark (0.2 eV and 25%, with differences under 50% off and 85% right in sign). Trends between faces are barely tested. No measured case had a halogen, a precursor or a large ligand, or was on Mo or a compound.", "A random 75 early fragments were searched again, about three times as hard and from another seed. In rev-vdW-DF2 that found a state over 0.1 eV lower (3% of a mean formation energy) in 6 of them, by at most 0.8 eV. The larger ones among them had had about 50 to 65 starts on PET-MAD, where later ones have 112."], "first_starts_that_became_something_else_on_PET-MAD": {"HCN* + 2 H*": 4}, "formation_energy_eV": {"reaction": "CH4(g) + NH3(g) → CH3N* + 2 H2(g)", "rev-vdW-DF2": 0.2, "r²SCAN+rVV10": 0.35, "optB88-vdW": 0.12, "RPBE": 1.03, "range": "0.91 eV, 214% of their mean size (0.23 eV without RPBE)", "signs": "agree"}, "in_rev-vdW-DF2": {"bonded": "N to 1 Mo and 2 Si", "bonds_to_the_slab_Å": {"N5–Si(s)": [1.8, 1.84], "N5–Mo(s)": [2.26]}, "own_bonds_Å": {"C1–H2": 1.1, "C1–H3": 1.1, "C1–H4": 1.1, "C1–N5": 1.48}, "bader_charge_e": -1.41, "bader_charges_e": {"C1": 0.32, "H2": 0.01, "H3": 0.02, "H4": 0.02, "N5": -1.78}, "work_function_eV": {"clean": 4.58, "with_it": 4.26}, "d_band_centre_of_the_bonded_atoms_when_clean_eV": -0.28, "largest_move_of_a_slab_atom_Å": 0.42, "wavenumbers_cm-1": "155 181 218 354 401 570 1032 1098 1120 1395 1431 1437 2917 2985 3001", "poses_and_their_eV_above_it_on_the_structures_mesh": [["N to 1 Mo and 2 Si", 0.0], ["N to 2 Si", 0.33]], "structure_Å": "C1 0.00 0.00 1.91; H2 0.18 0.87 2.56; H3 0.56 -0.86 2.31; H4 -1.07 -0.24 1.93; N5 0.43 0.29 0.53; Mo(s) 0.37 -1.23 -1.15; Si(s) -0.52 1.42 -0.49; Si(s) 2.22 0.29 0.07"}, "run_times": ["a search for a fragment's poses with the learned potential PET-MAD (89 atoms): 219 s on 16 vCPUs (AMD EPYC).", "relaxations with a learned potential, and not DFT (89 atoms): 16 s on one shared H100.", "rev-vdW-DF2 relaxation of a slab, 3 runs (84 to 89 atoms): 23 to 133 s each on 16 vCPUs (AMD EPYC).", "rev-vdW-DF2 single point on a slab, with a search for lower electronic states, 3 runs (84 to 89 atoms): 16 to 331 s each on 16 vCPUs (AMD EPYC).", "r²SCAN+rVV10 single point on a slab, with a search for lower electronic states, 2 runs (84 to 89 atoms): 92 to 148 s each on 16 vCPUs (AMD EPYC).", "optB88-vdW single point on a slab, with a search for lower electronic states, 2 runs (84 to 89 atoms): 29 to 52 s each on 16 vCPUs (AMD EPYC).", "RPBE single point on a slab, with a search for lower electronic states, 2 runs (84 to 89 atoms): 41 to 49 s each on 16 vCPUs (AMD EPYC).", "rev-vdW-DF2 force constants of an adsorbate by finite differences in the DFT code (89 atoms): 481 s on 16 vCPUs (AMD EPYC)."]}